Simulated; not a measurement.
{"formula": "Cs2Zn(SO4)2·6H2O", "space_group": "P2_1/c", "property": "spin–orbit splittings at the band edges", "method": {"name": "r²SCAN with spin–orbit coupling", "program": "dft", "known_error": "In our tests on 11 semiconductors with no atom heavier than tellurium, r²SCAN's split-off energies were typically 5% under the measured ones (in Carrier and Wei, arXiv:cond-mat/0403409), while its gaps are usually too narrow, and its spin splittings have had only one test against measurement (Sakano et al., arXiv:1205.3005)."}, "notes": ["The bands, and so the gap, were made self-consistent with spin–orbit coupling, with no atom moved.", "The crystal has an inversion, which with time reversal keeps every level twofold, so no band's spins are split.", "Coordinates of k are in the reciprocal axes of the conventional cell.", "The remaining notes are on the crystal's structure and ground state.", "The gap in r²SCAN is typically 20 to 30% too narrow, by our tests."], "structure": {"cell": {"a": 6.368, "b": 12.782, "c": 9.282, "beta": 106.84}, "sites": [["Cs", "4e", 0.355, 0.1449, 0.629], ["Zn", "2a", 0, 0, 0], ["H", "4e", 0.0163, 0.6826, 0.653], ["H", "4e", 0.0741, 0.5961, 0.7775], ["H", "4e", 0.0876, 0.1295, 0.2352], ["H", "4e", 0.3085, 0.6392, 0.5235], ["H", "4e", 0.3178, 0.0992, 0.2091], ["H", "4e", 0.333, 0.5603, 0.4026], ["S", "4e", 0.2587, 0.6455, 0.1048], ["O", "4e", 0.0104, 0.1089, 0.8277], ["O", "4e", 0.0579, 0.6818, 0.1415], ["O", "4e", 0.1616, 0.1128, 0.1592], ["O", "4e", 0.1993, 0.5789, 0.969], ["O", "4e", 0.2941, 0.5645, 0.4972], ["O", "4e", 0.3867, 0.7373, 0.0813], ["O", "4e", 0.3971, 0.5832, 0.2332]], "relaxed_in": "r²SCAN", "starting_structure": "a calculated one from the Materials Project"}, "values": {"r²SCAN_gap_without_the_coupling_eV": 5.57, "r²SCAN_gap_with_the_coupling_eV": 5.57, "valence_top_at": "near k = (0.33, 0, −0.33)", "conduction_bottom_at": "Γ", "valence_spin_splitting_meV": 0, "valence_spin_splitting_coefficient_α_eV_Å": 0, "conduction_spin_splitting_meV": 0, "conduction_spin_splitting_coefficient_α_eV_Å": 0}, "ground_state": {"method": "r²SCAN", "program": "dft", "energy_above_hull_meV_per_atom": 0, "magnetic_order": "none"}, "notes_on_the_results": {"notes": ["Without the coupling, neither edge is a threefold level that lies clear of the other bands, so no split-off energy is given."]}, "run_times": {"this_property": ["r²SCAN+SOC single point with band energies (62 atoms, 12 k-points, with a search for the band edges over many further k-points): 37 s on 16 vCPUs (AMD EPYC)."]}}